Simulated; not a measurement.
{"material": "monolayer SnSe₂ on Au(110)", "family": "contacts to monolayer semiconductors", "design": {"channel": "SnSe2", "contact": "Au", "face": "(110)"}, "system": "monolayer SnSe₂ on Au(110)", "channel": "SnSe₂", "contact": "Au", "contact_structure": "fcc", "contact_face": "(110)", "method": "One unstrained sheet on a slab of the contact, relaxed in r²SCAN+rVV10 by our DFT code, with 0.1 eV of Gaussian smearing, from a structure that the learned potential PET-MAD had chosen and relaxed. The free sheet's HSE06 band edges, with spin–orbit shifts from r²SCAN in VASP, are placed by the electrostatic potential at the sheet's innermost atoms. The values are the cells' weighted mean.", "check_against_measurements": {"summary": "Against published spectra of 18 monolayers on clean conductors (such as those of Bruix et al.), hole barriers were 0.20 eV off (root mean square, and 0.64 at worst), and the change from one channel to another 0.13 eV off, while three monolayer transistors' electron barriers (Xing et al. and Liu et al.) were 0.16 to 0.63 eV under the calculated ones. The change from one contact to another is much less sure: in those spectra it was 0.23 eV off, no better than predicting no change (0.20), and in devices, mostly of thicker flakes that were calculated as one sheet, it was 0.34 eV off against 0.42, a gain that rests on one laboratory's series, with only 5 of 14 large calculated changes measured at half their size or more. One more measured contact gave no result, as its relaxation didn't settle. A later comparison, with one spectrum each of MoSSe, WSSe, PtTe₂, phosphorene, arsenene and PbI₂ (such as that of Sakano et al.), was worse: their hole barriers were 0.38 eV off (0.73 for phosphorene), and a change of channel 0.41 eV, against 0.73 for predicting none. Beyond those, only the dichalcogenides of Mo and W, PtSe₂, InSe and GaSe were compared. The other properties, the metallic compounds and most of the other contacts weren't.", "properties": {"electron barrier": {"bar": "missed, with an error of 0.23 eV in a change of contact in spectra, against 0.20 for predicting no change, though it met the bar in devices and, over all the spectra, for a change of channel", "least_change_taken_as_resolved": "0.45 eV"}, "hole barrier": {"bar": "missed, with an error of 0.23 eV in a change of contact in spectra, against 0.20 for predicting no change, though it met the bar in devices and, over all the spectra, for a change of channel", "least_change_taken_as_resolved": "0.45 eV"}}, "failed": {"a barrier's change between two contacts, against spectra": "an error in a change of 0.23 eV, against a bar of 0.40 and 0.20 for predicting no change, though it beat that against devices"}}, "limits": "This is an ideal, clean and static contact to an undoped sheet, unlike a metal that is evaporated straight onto one. The free sheet's edges are moved rigidly, which leaves out the contact's screening of the gap and the mixing of their states. Barriers read from transistors can be far lower. Only pure Fe, Co and Ni have spin, and no charge density wave is looked for, though a contact's free top layer can relax into one. The sheet can shift one thin slab's work function by up to about 0.3 eV.", "caution": "Some of these results are doubtful; see the notes after them.", "definitions": "The electron barrier is the sheet's conduction edge less the Fermi level, and the hole barrier the Fermi level less its valence edge. The spacing is between the two facing planes of atoms. The work of separation parts the two without letting either relax.", "free_sheet": {"structure": "1T", "lattice_A": [3.816, 3.816], "ionisation_energy_eV": 6.482, "electron_affinity_eV": 5.047}, "values": {"electron_barrier_eV": 0.041, "hole_barrier_eV": 1.394, "work_function_of_slab_underside_eV": 5.052, "vacuum_level_change_on_adding_sheet_eV": 0.011, "rigid_work_of_separation_J_per_m2": 0.989, "spacing_between_outer_planes_A": 2.278}, "cells": [{"contact_thickness": "6 planes", "contact_strains": [0.0073, -0.0219], "area_A2": 163.96, "weight": 0.5, "values": {"electron_barrier_eV": 0.025, "hole_barrier_eV": 1.41, "work_function_of_slab_underside_eV": 4.97, "vacuum_level_change_on_adding_sheet_eV": 0.08, "rigid_work_of_separation_J_per_m2": 0.983, "spacing_between_outer_planes_A": 2.291}, "largest_force_eV_per_A": 0.021, "structure_from_learned_potential": {"cell_A": [[-1.908, 9.915, 0.0], [-15.265, -6.61, 0.0], [0.0, 0.0, 26.949]], "symbols": ["Sn", "Se", "Se", "Sn", "Se", "Se", "Sn", "Se", "Se", "Sn", "Se", "Se", "Sn", "Se", "Se", "Sn", "Se", "Se", "Sn", "Se", "Se", "Sn", "Se", "Se", "Sn", "Se", "Se", "Sn", "Se", "Se", "Sn", "Se", "Se", "Sn", "Se", "Se", "Sn", "Se", "Se", "Au", "Au", "Au", "Au", "Au", "Au", "Au", "Au", "Au", "Au", "Au", "Au", "Au", "Au", "Au", "Au", "Au", "Au", "Au", "Au", "Au", "Au", "Au", "Au", "Au", "Au", "Au", "Au", "Au", "Au", "Au", "Au", "Au", "Au", "Au", "Au", "Au", "Au", "Au", "Au", "Au", "Au", "Au", "Au", "Au", "Au", "Au", "Au", "Au", "Au", "Au", "Au", "Au", "Au", "Au", "Au", "Au", "Au", "Au", "Au", "Au", "Au", "Au", "Au", "Au", "Au", "Au", "Au", "Au", "Au", "Au", "Au", "Au", "Au", "Au", "Au", "Au", "Au", "Au", "Au", "Au", "Au", "Au", "Au"], "positions_A": [[-20.838, -3.445, 18.373], [-20.848, -1.233, 19.931], [-18.99, -2.305, 16.68], [-22.747, -0.089, 18.412], [-22.756, 2.11, 19.948], [-20.858, 0.976, 16.774], [-17.049, -3.441, 18.318], [-17.004, -1.262, 19.913], [-15.136, -2.378, 16.6], [-18.908, -0.164, 18.367], [-18.939, 2.059, 19.896], [-17.086, 0.942, 16.654], [-20.853, 3.215, 18.382], [-20.832, 5.401, 19.94], [-18.958, 4.254, 16.706], [-15.144, -0.189, 18.294], [-15.091, 2.004, 19.891], [-13.182, 0.923, 16.616], [-16.981, 3.098, 18.335], [-17.042, 5.326, 19.845], [-15.13, 4.168, 16.598], [-11.286, -0.169, 18.329], [-11.309, 2.033, 19.877], [-9.355, 0.917, 16.694], [-13.233, 3.116, 18.308], [-13.198, 5.311, 19.892], [-11.225, 4.236, 16.697], [-15.079, 6.391, 18.305], [-15.132, 8.61, 19.837], [-13.17, 7.473, 16.608], [-7.506, -0.149, 18.364], [-7.492, 2.057, 19.932], [-5.579, 1.008, 16.708], [-9.377, 3.183, 18.394], [-9.403, 5.389, 19.925], [-7.481, 4.263, 16.763], [-11.329, 6.442, 18.336], [-11.313, 8.642, 19.907], [-9.342, 7.587, 16.72], [0.026, -0.004, 14.308], [-0.956, 4.953, 14.31], [-2.574, 1.131, 14.278], [-3.506, 6.076, 14.337], [-5.164, 2.296, 14.352], [-6.825, -1.426, 14.331], [-6.116, 7.261, 14.3], [-7.774, 3.519, 14.316], [-9.432, -0.204, 14.332], [-11.084, -3.954, 14.373], [-10.382, 4.769, 14.308], [-12.008, 1.003, 14.284], [-13.634, -2.791, 14.302], [-14.604, 2.174, 14.404], [-13.146, -5.29, 12.945], [-14.122, -0.314, 12.919], [-0.466, 2.472, 12.912], [-1.42, 7.43, 12.962], [-3.069, 3.618, 12.953], [-4.705, -0.158, 12.941], [-3.997, 8.575, 12.941], [-5.639, 4.802, 12.956], [-7.292, 1.056, 12.942], [-8.952, -2.689, 12.941], [-8.251, 6.012, 12.938], [-9.892, 2.272, 12.929], [-11.527, -1.498, 12.929], [-12.504, 3.471, 12.943], [-11.04, -4.013, 11.402], [-11.994, 0.944, 11.402], [-13.629, -2.833, 11.402], [-14.583, 2.125, 11.402], [-16.219, -1.652, 11.402], [-2.59, 1.18, 11.402], [-17.173, 3.305, 11.402], [-3.544, 6.138, 11.402], [-5.179, 2.361, 11.402], [-6.815, -1.416, 11.402], [-6.133, 7.318, 11.402], [-7.769, 3.541, 11.402], [-9.404, -0.236, 11.402], [-10.358, 4.721, 11.402], [-8.927, -2.715, 9.914], [-9.881, 2.243, 9.914], [-11.517, -1.534, 9.914], [-12.471, 3.423, 9.914], [-14.106, -0.354, 9.914], [-15.742, -4.131, 9.914], [-13.152, -5.312, 9.914], [-16.696, 0.826, 9.914], [-3.067, 3.659, 9.914], [-4.702, -0.118, 9.914], [-4.021, 8.616, 9.914], [-5.656, 4.839, 9.914], [-7.292, 1.062, 9.914], [-8.246, 6.02, 9.914], [-6.815, -1.416, 8.322], [-7.769, 3.541, 8.322], [-9.404, -0.236, 8.322], [-10.358, 4.721, 8.322], [-11.994, 0.944, 8.322], [-13.629, -2.833, 8.322], [-11.04, -4.013, 8.322], [-14.583, 2.125, 8.322], [-0.954, 4.957, 8.322], [-2.59, 1.18, 8.322], [0.0, 0.0, 8.322], [-3.544, 6.138, 8.322], [-5.179, 2.361, 8.322], [-6.133, 7.318, 8.322], [-4.702, -0.118, 7.0], [-5.656, 4.839, 7.0], [-7.292, 1.062, 7.0], [-8.246, 6.02, 7.0], [-9.881, 2.243, 7.0], [-11.517, -1.534, 7.0], [-8.927, -2.715, 7.0], [-12.471, 3.423, 7.0], [-14.106, -0.354, 7.0], [-15.742, -4.131, 7.0], [-13.152, -5.312, 7.0], [-16.696, 0.826, 7.0], [-3.067, 3.659, 7.0], [-4.021, 8.616, 7.0]]}, "structure_after_dft": {"cell_A": [[-1.908, 9.915, 0.0], [-15.265, -6.61, 0.0], [0.0, 0.0, 26.949]], "symbols": ["Sn", "Se", "Se", "Sn", "Se", "Se", "Sn", "Se", "Se", "Sn", "Se", "Se", "Sn", "Se", "Se", "Sn", "Se", "Se", "Sn", "Se", "Se", "Sn", "Se", "Se", "Sn", "Se", "Se", "Sn", "Se", "Se", "Sn", "Se", "Se", "Sn", "Se", "Se", "Sn", "Se", "Se", "Au", "Au", "Au", "Au", "Au", "Au", "Au", "Au", "Au", "Au", "Au", "Au", "Au", "Au", "Au", "Au", "Au", "Au", "Au", "Au", "Au", "Au", "Au", "Au", "Au", "Au", "Au", "Au", "Au", "Au", "Au", "Au", "Au", "Au", "Au", "Au", "Au", "Au", "Au", "Au", "Au", "Au", "Au", "Au", "Au", "Au", "Au", "Au", "Au", "Au", "Au", "Au", "Au", "Au", "Au", "Au", "Au", "Au", "Au", "Au", "Au", "Au", "Au", "Au", "Au", "Au", "Au", "Au", "Au", "Au", "Au", "Au", "Au", "Au", "Au", "Au", "Au", "Au", "Au", "Au", "Au", "Au", "Au", "Au"], "positions_A": [[-20.83, -3.443, 18.251], [-20.83, -1.235, 19.839], [-18.98, -2.301, 16.552], [-22.729, -0.079, 18.314], [-22.744, 2.122, 19.842], [-20.835, 0.986, 16.68], [-17.031, -3.44, 18.204], [-16.986, -1.265, 19.814], [-15.106, -2.373, 16.506], [-18.896, -0.166, 18.273], [-18.928, 2.063, 19.816], [-17.082, 0.953, 16.553], [-20.835, 3.217, 18.272], [-20.815, 5.407, 19.827], [-18.919, 4.25, 16.612], [-15.134, -0.183, 18.19], [-15.079, 2.001, 19.808], [-13.204, 0.95, 16.516], [-16.968, 3.1, 18.258], [-17.022, 5.338, 19.763], [-15.125, 4.186, 16.51], [-11.272, -0.155, 18.212], [-11.297, 2.037, 19.781], [-9.345, 0.966, 16.573], [-13.228, 3.126, 18.213], [-13.186, 5.322, 19.797], [-11.236, 4.239, 16.605], [-15.065, 6.402, 18.205], [-15.116, 8.617, 19.744], [-13.163, 7.499, 16.493], [-7.501, -0.137, 18.237], [-7.468, 2.064, 19.829], [-5.572, 0.987, 16.585], [-9.363, 3.197, 18.292], [-9.394, 5.397, 19.826], [-7.47, 4.297, 16.659], [-11.323, 6.456, 18.222], [-11.295, 8.656, 19.801], [-9.342, 7.568, 16.615], [0.015, -0.02, 14.289], [-0.976, 4.956, 14.265], [-2.589, 1.135, 14.231], [-3.524, 6.095, 14.327], [-5.161, 2.347, 14.322], [-6.809, -1.397, 14.287], [-6.126, 7.27, 14.239], [-7.776, 3.515, 14.257], [-9.43, -0.238, 14.285], [-11.083, -3.981, 14.335], [-10.368, 4.766, 14.258], [-11.991, 0.983, 14.24], [-13.638, -2.818, 14.262], [-14.612, 2.16, 14.365], [-13.157, -5.301, 12.93], [-14.125, -0.322, 12.931], [-0.468, 2.463, 12.92], [-1.421, 7.428, 12.939], [-3.063, 3.627, 12.928], [-4.702, -0.143, 12.927], [-3.99, 8.57, 12.932], [-5.632, 4.805, 12.934], [-7.289, 1.058, 12.934], [-8.954, -2.69, 12.936], [-8.254, 6.018, 12.926], [-9.897, 2.267, 12.92], [-11.54, -1.508, 12.92], [-12.51, 3.464, 12.945], [-11.04, -4.013, 11.415], [-11.994, 0.944, 11.415], [-13.629, -2.833, 11.415], [-14.583, 2.125, 11.415], [-16.219, -1.652, 11.415], [-2.59, 1.18, 11.415], [-17.173, 3.305, 11.415], [-3.544, 6.138, 11.415], [-5.179, 2.361, 11.415], [-6.815, -1.416, 11.415], [-6.133, 7.318, 11.415], [-7.769, 3.541, 11.415], [-9.404, -0.236, 11.415], [-10.358, 4.721, 11.415], [-8.927, -2.715, 9.988], [-9.881, 2.243, 9.988], [-11.517, -1.534, 9.988], [-12.471, 3.423, 9.988], [-14.106, -0.354, 9.988], [-15.742, -4.131, 9.988], [-13.152, -5.312, 9.988], [-16.696, 0.826, 9.988], [-3.067, 3.659, 9.988], [-4.702, -0.118, 9.988], [-4.021, 8.616, 9.988], [-5.656, 4.839, 9.988], [-7.292, 1.062, 9.988], [-8.246, 6.02, 9.988], [-6.815, -1.416, 8.427], [-7.769, 3.541, 8.427], [-9.404, -0.236, 8.427], [-10.358, 4.721, 8.427], [-11.994, 0.944, 8.427], [-13.629, -2.833, 8.427], [-11.04, -4.013, 8.427], [-14.583, 2.125, 8.427], [-0.954, 4.957, 8.427], [-2.59, 1.18, 8.427], [0.0, 0.0, 8.427], [-3.544, 6.138, 8.427], [-5.179, 2.361, 8.427], [-6.133, 7.318, 8.427], [-4.702, -0.118, 7.123], [-5.656, 4.839, 7.123], [-7.292, 1.062, 7.123], [-8.246, 6.02, 7.123], [-9.881, 2.243, 7.123], [-11.517, -1.534, 7.123], [-8.927, -2.715, 7.123], [-12.471, 3.423, 7.123], [-14.106, -0.354, 7.123], [-15.742, -4.131, 7.123], [-13.152, -5.312, 7.123], [-16.696, 0.826, 7.123], [-3.067, 3.659, 7.123], [-4.021, 8.616, 7.123]]}}, {"contact_thickness": "7 planes", "contact_strains": [0.0073, -0.0219], "area_A2": 163.96, "weight": 0.5, "values": {"electron_barrier_eV": 0.056, "hole_barrier_eV": 1.379, "work_function_of_slab_underside_eV": 5.134, "vacuum_level_change_on_adding_sheet_eV": -0.059, "rigid_work_of_separation_J_per_m2": 0.994, "spacing_between_outer_planes_A": 2.264}, "largest_force_eV_per_A": 0.016, "structure_from_learned_potential": {"cell_A": [[-1.908, 9.915, 0.0], [-15.265, -6.61, 0.0], [0.0, 0.0, 28.427]], "symbols": ["Sn", "Se", "Se", "Sn", "Se", "Se", "Sn", "Se", "Se", "Sn", "Se", "Se", "Sn", "Se", "Se", "Sn", "Se", "Se", "Sn", "Se", "Se", "Sn", "Se", "Se", "Sn", "Se", "Se", "Sn", "Se", "Se", "Sn", "Se", "Se", "Sn", "Se", "Se", "Sn", "Se", "Se", "Au", "Au", "Au", "Au", "Au", "Au", "Au", "Au", "Au", "Au", "Au", "Au", "Au", "Au", "Au", "Au", "Au", "Au", "Au", "Au", "Au", "Au", "Au", "Au", "Au", "Au", "Au", "Au", "Au", "Au", "Au", "Au", "Au", "Au", "Au", "Au", "Au", "Au", "Au", "Au", "Au", "Au", "Au", "Au", "Au", "Au", "Au", "Au", "Au", "Au", "Au", "Au", "Au", "Au", "Au", "Au", "Au", "Au", "Au", "Au", "Au", "Au", "Au", "Au", "Au", "Au", "Au", "Au", "Au", "Au", "Au", "Au", "Au", "Au", "Au", "Au", "Au", "Au", "Au", "Au", "Au", "Au", "Au", "Au", "Au", "Au", "Au", "Au", "Au", "Au", "Au", "Au", "Au", "Au", "Au", "Au", "Au", "Au"], "positions_A": [[-25.479, -2.104, 19.833], [-25.538, 0.129, 21.335], [-23.64, -1.036, 18.08], [-27.456, 1.276, 19.807], [-27.407, 3.454, 21.405], [-25.545, 2.333, 18.087], [-21.732, -2.088, 19.784], [-21.692, 0.111, 21.364], [-19.724, -0.96, 18.162], [-23.578, 1.187, 19.787], [-23.625, 3.411, 21.312], [-21.682, 2.268, 18.071], [-25.552, 4.523, 19.774], [-25.491, 6.714, 21.376], [-23.595, 5.639, 18.083], [-19.83, 1.246, 19.799], [-19.811, 3.444, 21.372], [-17.834, 2.396, 18.189], [-21.692, 4.546, 19.796], [-21.712, 6.748, 21.348], [-19.762, 5.64, 18.162], [-15.983, 1.333, 19.892], [-15.998, 3.531, 21.427], [-14.084, 2.392, 18.264], [-17.915, 4.576, 19.831], [-17.904, 6.777, 21.405], [-15.978, 5.734, 18.186], [-19.786, 7.908, 19.864], [-19.815, 10.112, 21.397], [-17.881, 8.989, 18.243], [-12.144, 1.247, 19.866], [-12.178, 3.472, 21.391], [-10.326, 2.35, 18.145], [-14.088, 4.632, 19.868], [-14.07, 6.818, 21.427], [-12.188, 5.665, 18.199], [-15.982, 7.887, 19.855], [-15.999, 10.095, 21.419], [-14.128, 9.028, 18.167], [-0.015, -0.012, 15.813], [-0.963, 4.939, 15.8], [-2.62, 1.215, 15.811], [-3.572, 6.183, 15.79], [-5.198, 2.418, 15.771], [-6.823, -1.377, 15.786], [-6.179, 7.375, 15.849], [-7.791, 3.593, 15.884], [-9.406, -0.241, 15.787], [-11.029, -4.057, 15.764], [-10.339, 4.72, 15.799], [-11.959, 0.884, 15.826], [-13.624, -2.9, 15.834], [-14.567, 2.074, 15.786], [-13.157, -5.352, 14.424], [-14.091, -0.389, 14.442], [-0.481, 2.472, 14.426], [-1.437, 7.428, 14.422], [-3.08, 3.688, 14.412], [-4.713, -0.082, 14.411], [-4.046, 8.641, 14.424], [-5.69, 4.883, 14.423], [-7.307, 1.099, 14.4], [-8.92, -2.723, 14.396], [-8.243, 6.037, 14.428], [-9.872, 2.238, 14.451], [-11.524, -1.574, 14.439], [-12.448, 3.384, 14.427], [-11.04, -4.013, 12.902], [-11.994, 0.944, 12.902], [-13.629, -2.833, 12.902], [-14.583, 2.125, 12.902], [-16.219, -1.652, 12.902], [-2.59, 1.18, 12.902], [-17.173, 3.305, 12.902], [-3.544, 6.138, 12.902], [-5.179, 2.361, 12.902], [-6.815, -1.416, 12.902], [-6.133, 7.318, 12.902], [-7.769, 3.541, 12.902], [-9.404, -0.236, 12.902], [-10.358, 4.721, 12.902], [-8.927, -2.715, 11.37], [-9.881, 2.243, 11.37], [-11.517, -1.534, 11.37], [-12.471, 3.423, 11.37], [-14.106, -0.354, 11.37], [-15.742, -4.131, 11.37], [-13.152, -5.312, 11.37], [-16.696, 0.826, 11.37], [-3.067, 3.659, 11.37], [-4.702, -0.118, 11.37], [-4.021, 8.616, 11.37], [-5.656, 4.839, 11.37], [-7.292, 1.062, 11.37], [-8.246, 6.02, 11.37], [-6.815, -1.416, 9.918], [-7.769, 3.541, 9.918], [-9.404, -0.236, 9.918], [-10.358, 4.721, 9.918], [-11.994, 0.944, 9.918], [-13.629, -2.833, 9.918], [-11.04, -4.013, 9.918], [-14.583, 2.125, 9.918], [-0.954, 4.957, 9.918], [-2.59, 1.18, 9.918], [0.0, 0.0, 9.918], [-3.544, 6.138, 9.918], [-5.179, 2.361, 9.918], [-6.133, 7.318, 9.918], [-4.702, -0.118, 8.3], [-5.656, 4.839, 8.3], [-7.292, 1.062, 8.3], [-8.246, 6.02, 8.3], [-9.881, 2.243, 8.3], [-11.517, -1.534, 8.3], [-8.927, -2.715, 8.3], [-12.471, 3.423, 8.3], [-14.106, -0.354, 8.3], [-15.742, -4.131, 8.3], [-13.152, -5.312, 8.3], [-16.696, 0.826, 8.3], [-3.067, 3.659, 8.3], [-4.021, 8.616, 8.3], [-2.59, 1.18, 7.0], [-3.544, 6.138, 7.0], [-5.179, 2.361, 7.0], [-6.133, 7.318, 7.0], [-7.769, 3.541, 7.0], [-9.404, -0.236, 7.0], [-6.815, -1.416, 7.0], [-10.358, 4.721, 7.0], [-11.994, 0.944, 7.0], [-13.629, -2.833, 7.0], [-11.04, -4.013, 7.0], [-14.583, 2.125, 7.0], [-16.219, -1.652, 7.0], [-17.173, 3.305, 7.0]]}, "structure_after_dft": {"cell_A": [[-1.908, 9.915, 0.0], [-15.265, -6.61, 0.0], [0.0, 0.0, 28.427]], "symbols": ["Sn", "Se", "Se", "Sn", "Se", "Se", "Sn", "Se", "Se", "Sn", "Se", "Se", "Sn", "Se", "Se", "Sn", "Se", "Se", "Sn", "Se", "Se", "Sn", "Se", "Se", "Sn", "Se", "Se", "Sn", "Se", "Se", "Sn", "Se", "Se", "Sn", "Se", "Se", "Sn", "Se", "Se", "Au", "Au", "Au", "Au", "Au", "Au", "Au", "Au", "Au", "Au", "Au", "Au", "Au", "Au", "Au", "Au", "Au", "Au", "Au", "Au", "Au", "Au", "Au", "Au", "Au", "Au", "Au", "Au", "Au", "Au", "Au", "Au", "Au", "Au", "Au", "Au", "Au", "Au", "Au", "Au", "Au", "Au", "Au", "Au", "Au", "Au", "Au", "Au", "Au", "Au", "Au", "Au", "Au", "Au", "Au", "Au", "Au", "Au", "Au", "Au", "Au", "Au", "Au", "Au", "Au", "Au", "Au", "Au", "Au", "Au", "Au", "Au", "Au", "Au", "Au", "Au", "Au", "Au", "Au", "Au", "Au", "Au", "Au", "Au", "Au", "Au", "Au", "Au", "Au", "Au", "Au", "Au", "Au", "Au", "Au", "Au", "Au", "Au"], "positions_A": [[-25.47, -2.098, 19.732], [-25.524, 0.133, 21.246], [-23.628, -1.002, 17.964], [-27.437, 1.273, 19.694], [-27.397, 3.458, 21.286], [-25.519, 2.324, 17.976], [-21.733, -2.081, 19.681], [-21.686, 0.113, 21.268], [-19.729, -0.956, 18.078], [-23.565, 1.204, 19.683], [-23.624, 3.414, 21.218], [-21.649, 2.303, 17.956], [-25.542, 4.525, 19.654], [-25.49, 6.709, 21.277], [-23.618, 5.666, 17.963], [-19.826, 1.259, 19.7], [-19.797, 3.458, 21.277], [-17.831, 2.364, 18.104], [-21.683, 4.564, 19.687], [-21.715, 6.756, 21.259], [-19.731, 5.695, 18.052], [-15.972, 1.331, 19.824], [-15.992, 3.538, 21.345], [-14.088, 2.404, 18.184], [-17.91, 4.582, 19.72], [-17.877, 6.783, 21.311], [-15.972, 5.691, 18.073], [-19.778, 7.916, 19.78], [-19.815, 10.115, 21.32], [-17.875, 9.024, 18.154], [-12.136, 1.25, 19.742], [-12.16, 3.467, 21.303], [-10.335, 2.375, 18.002], [-14.073, 4.627, 19.786], [-14.054, 6.83, 21.32], [-12.174, 5.657, 18.112], [-15.976, 7.886, 19.731], [-15.968, 10.089, 21.325], [-14.127, 9.017, 18.02], [0.009, 0.022, 15.791], [-0.954, 4.932, 15.75], [-2.605, 1.168, 15.778], [-3.544, 6.172, 15.752], [-5.161, 2.385, 15.735], [-6.826, -1.409, 15.767], [-6.175, 7.332, 15.838], [-7.799, 3.582, 15.884], [-9.431, -0.213, 15.757], [-11.039, -4.045, 15.72], [-10.35, 4.704, 15.801], [-11.976, 0.918, 15.843], [-13.607, -2.832, 15.835], [-14.572, 2.081, 15.732], [-13.152, -5.329, 14.39], [-14.076, -0.381, 14.394], [-0.464, 2.476, 14.397], [-1.436, 7.436, 14.385], [-3.078, 3.676, 14.376], [-4.725, -0.106, 14.378], [-4.043, 8.634, 14.397], [-5.694, 4.874, 14.403], [-7.308, 1.097, 14.383], [-8.917, -2.724, 14.373], [-8.253, 6.021, 14.388], [-9.872, 2.243, 14.396], [-11.515, -1.554, 14.388], [-12.439, 3.385, 14.387], [-11.04, -4.013, 12.912], [-11.994, 0.944, 12.912], [-13.629, -2.833, 12.912], [-14.583, 2.125, 12.912], [-16.219, -1.652, 12.912], [-2.59, 1.18, 12.912], [-17.173, 3.305, 12.912], [-3.544, 6.138, 12.912], [-5.179, 2.361, 12.912], [-6.815, -1.416, 12.912], [-6.133, 7.318, 12.912], [-7.769, 3.541, 12.912], [-9.404, -0.236, 12.912], [-10.358, 4.721, 12.912], [-8.927, -2.715, 11.404], [-9.881, 2.243, 11.404], [-11.517, -1.534, 11.404], [-12.471, 3.423, 11.404], [-14.106, -0.354, 11.404], [-15.742, -4.131, 11.404], [-13.152, -5.312, 11.404], [-16.696, 0.826, 11.404], [-3.067, 3.659, 11.404], [-4.702, -0.118, 11.404], [-4.021, 8.616, 11.404], [-5.656, 4.839, 11.404], [-7.292, 1.062, 11.404], [-8.246, 6.02, 11.404], [-6.815, -1.416, 9.992], [-7.769, 3.541, 9.992], [-9.404, -0.236, 9.992], [-10.358, 4.721, 9.992], [-11.994, 0.944, 9.992], [-13.629, -2.833, 9.992], [-11.04, -4.013, 9.992], [-14.583, 2.125, 9.992], [-0.954, 4.957, 9.992], [-2.59, 1.18, 9.992], [0.0, 0.0, 9.992], [-3.544, 6.138, 9.992], [-5.179, 2.361, 9.992], [-6.133, 7.318, 9.992], [-4.702, -0.118, 8.401], [-5.656, 4.839, 8.401], [-7.292, 1.062, 8.401], [-8.246, 6.02, 8.401], [-9.881, 2.243, 8.401], [-11.517, -1.534, 8.401], [-8.927, -2.715, 8.401], [-12.471, 3.423, 8.401], [-14.106, -0.354, 8.401], [-15.742, -4.131, 8.401], [-13.152, -5.312, 8.401], [-16.696, 0.826, 8.401], [-3.067, 3.659, 8.401], [-4.021, 8.616, 8.401], [-2.59, 1.18, 7.11], [-3.544, 6.138, 7.11], [-5.179, 2.361, 7.11], [-6.133, 7.318, 7.11], [-7.769, 3.541, 7.11], [-9.404, -0.236, 7.11], [-6.815, -1.416, 7.11], [-10.358, 4.721, 7.11], [-11.994, 0.944, 7.11], [-13.629, -2.833, 7.11], [-11.04, -4.013, 7.11], [-14.583, 2.125, 7.11], [-16.219, -1.652, 7.11], [-17.173, 3.305, 7.11]]}}], "notes_on_the_results": {"notes": ["in the slab's own method the sheet's conduction edge lies at −0.15 eV from the Fermi level, so with 0.1 eV of smearing electrons enter that band and hold the Fermi level there; the electron barrier uses HSE06's edge with its spin–orbit shift, which lies at +0.19 eV from that one", "some of the sheet's atoms lie about a bond's length from the contact's, so mixed states may lie in its gap"]}, "run_times": ["starting structure from the learned potential PET-MAD, 2 runs (123 to 137 atoms): 85 to 91 s each on 16 vCPUs (AMD EPYC).", "r²SCAN+rVV10 relaxation in our DFT code, 2 runs (123 to 137 atoms): 486 to 2,889 s each on 60 vCPUs (AMD EPYC, Intel Xeon).", "r²SCAN+rVV10 single point in our DFT code, 2 runs (123 to 137 atoms): 220 to 444 s each on 60 vCPUs (AMD EPYC).", "r²SCAN+rVV10 single points on the whole and its two parts in our DFT code, 2 runs (123 to 137 atoms): 306 to 1,290 s each on 60 vCPUs (Intel Xeon)."]}